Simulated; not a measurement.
{"formula": "YPd2Ga", "space_group": "Pnma", "property": "vacancy", "of": {"defect": "Pd vacancy", "charge": 0}, "method": {"name": "r²SCAN supercell, relaxed in a fixed cell", "program": "dft", "known_error": "In 25 pure metals the vacancy's energy was 0.3 eV from the measured one on average and up to 1.1 eV off; no alloy or metallic compound was checked, and of magnetic compounds only two oxides, whose O vacancies were 0.3 and 0.9 eV too high."}, "notes": ["It is in a supercell of 64 atoms that repeats every 11.1 Å.", "In the compound the chemical potential of Pd is at most its element's, and wherever it is lower, the vacancy costs less by as much."], "values": {"formation_energy_with_its_atom_put_in_its_element_eV": 1.95, "the_same_with_no_atom_moved_eV": 2.06, "element_as": "fcc Pd (space group Fm-3m, ferromagnetic in r²SCAN, unlike the real metal; the moments lower that metal by about 10 meV per Pd atom)", "change_of_net_moment_muB": 0.0}, "structure": {"cell": {"a": 7.377, "b": 7.095, "c": 5.565}, "sites": [["Y", "4c", 0.0303, 0.25, 0.1434], ["Pd", "8d", 0.181, 0.0522, 0.5908], ["Ga", "4c", 0.3827, 0.25, 0.8582]], "relaxed_in": "r²SCAN", "starting_structure": "a calculated one from the Materials Project"}, "ground_state": {"method": "r²SCAN", "program": "dft", "energy_above_hull_meV_per_atom": 0, "magnetic_order": "none"}, "notes_on_the_results": {"notes": ["Relaxing moves the nearest atoms: 3 Ga by 0.09 Å inwards on average; 2 Pd by between 0.09 Å inwards and 0.03 Å outwards.", "A learned potential (PET-OMat) gave DFT its first guess, and found no other low minimum by pushing the atoms around this vacancy."]}, "run_times": {"this_property": ["The learned potential PET-OMat, relaxations of a supercell with a vacancy (63 atoms, 1 defect position): 51 s on 16 vCPUs (AMD EPYC).", "r²SCAN relaxation in a fixed cell, 2 runs (16 k-points, 4 steps): 69 s (63 atoms) and 93 s (64 atoms) on 16 vCPUs (AMD EPYC).", "r²SCAN single point, 5 runs: from 22 s (16 atoms, 576 k-points) to 6.2 min (63 atoms, 144 k-points) on 16 vCPUs (AMD EPYC), summing to 12 min.", "r²SCAN single point (16 atoms, 64 k-points): 13 s on 4 vCPUs (AMD EPYC).", "Together these used 4.1 vCPU-hours.", "Its runs, timed or not, include those on the perfect crystal, but not any shared ones behind its element's energy."]}}